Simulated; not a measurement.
{"formula": "Y2RhZn6", "space_group": "P-3m1", "property": "Bader charges", "method": {"name": "r²SCAN, with Bader's analysis of the density", "program": "our DFT code", "known_error": "In our tests on over 100 crystals, our DFT code's and VASP's mean charges of an element differed by 0.01 e in the median, and by about 0.3 e at most, in perchlorates, where our DFT code's match a calculation with all the electrons."}, "notes": ["A Bader charge is not an oxidation state: in a salt it's usually smaller, and in an alloy it also counts how the atoms share the space.", "Our own script averages the atoms' charges, and gives any maximum of the density on a bond between two like atoms of a non-metal or metalloid to those atoms.", "Electrons between the atoms, as in an electride, count as an atom's unless the density has a maximum there."], "values": {"mean_charges_e": {"Y": 1.64, "Rh": -1.21, "Zn": -0.35}, "mean_basin_volumes_Å3": {"Y": 15.9, "Rh": 22.7, "Zn": 17.0}}, "structure": {"cell": {"a": 5.599, "c": 5.761}, "sites": [["Y", "2d", "1/3", "2/3", 0.1473], ["Rh", "1a", 0, 0, 0], ["Zn", "6i", 0.176, 0.824, 0.6673]], "relaxed_in": "r²SCAN", "starting_structure": "a calculated one from the Alexandria database"}, "ground_state": {"method": "r²SCAN", "program": "our DFT code", "energy_above_hull_meV_per_atom": 57, "magnetic_order": "none"}, "run_times": {"this_property": ["Our DFT code, r²SCAN single point with Bader charges (9 atoms, 675 k-points): 24 s on 4 vCPUs (AMD EPYC)."]}}